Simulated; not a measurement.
{"formula": "Hg4CdSe5", "space_group": "I-4m2", "property": "electric field gradients and quadrupole couplings", "method": {"name": "r²SCAN+rVV10", "program": "dft", "known_error": "These runs use's own PAW data, which differ from the ground state's."}, "notes": ["The gradients are for atoms at rest. Vzz is the tensor's principal value of largest size. A coupling is the size of eQVzz/h, for the isotope's tabulated quadrupole moment Q (Stone, IAEA, INDC(NDS)-0833, 2021). A site's number counts its element's sites in the structure's order.", "Spin–orbit coupling is left out, which can move the gradients at and beside Hg. In our tests it moved some heavy elements' by next to nothing, and Bi's in Bi₂Se₃ by over half."], "caution": "Some of these results are doubtful; see the notes after them.", "values": {"sites": {"Hg1": {"Vzz_1e21_V_per_m2": -0.2, "asymmetry": 0.74, "Vzz_axis": "along c", "isotope": "201Hg", "quadrupole_coupling_size_MHz": 1.87, "highest_NQR_line_MHz": 1.02}, "Hg2": {"Vzz_1e21_V_per_m2": -0.26, "asymmetry": 0.72, "Vzz_axis": "along c", "isotope": "201Hg", "quadrupole_coupling_size_MHz": 2.48, "highest_NQR_line_MHz": 1.34}, "Cd": {"Vzz_1e21_V_per_m2": 0.59, "asymmetry": 0.0}, "Se1": {"Vzz_1e21_V_per_m2": 0.06, "asymmetry": 0.0}, "Se2": {"Vzz_1e21_V_per_m2": 5.63, "asymmetry": 0.95}, "Se3": {"Vzz_1e21_V_per_m2": 0.04, "asymmetry": 0.72}}}, "structure": {"cell": {"a": 4.34, "c": 30.659}, "sites": [["Hg", "4e", 0, 0, 0.1998], ["Hg", "4e", 0, 0, 0.4005], ["Cd", "2a", 0, 0, 0], ["Se", "2c", 0, 0.5, 0.25], ["Se", "4f", 0, 0.5, 0.0491], ["Se", "4f", 0, 0.5, 0.6496]], "relaxed_in": "r²SCAN+rVV10", "starting_structure": "a calculated one from the Materials Project"}, "ground_state": {"method": "r²SCAN+rVV10", "program": "dft", "energy_above_hull_meV_per_atom": 22, "magnetic_order": "none"}, "notes_on_the_results": {"notes": ["At Cd, Se1, Se2 and Se3, a coarser mesh of k-points may change the gradient by up to a quarter, or by 0.04 × 10²¹ V/m² where it is small.", "We haven't compared a gradient at Hg1 and Hg2 with measurement, so the known error doesn't cover it.", "Where the asymmetry is near 1, Vzz's sign and axis say little.", "The remaining notes are on the crystal's structure and ground state.", "The ground state's bands, in r²SCAN+rVV10, touch or overlap only slightly, and that functional can close a real gap."]}, "run_times": {"this_property": ["r²SCAN+rVV10 single point with electric field gradients (10 atoms, 1,600 k-points): 6.0 min on 4 vCPUs (Intel Xeon).", "r²SCAN+rVV10 single point with electric field gradients on a coarser k-mesh as a check (10 atoms, 675 k-points): 2.3 min on 4 vCPUs (Intel Xeon).", "Together these used 33 vCPU-minutes."]}}